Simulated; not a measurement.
{"fragment": "CH2CHCHCH2O", "formula": "C4H6O", "face": "Rh(211)", "about": "Part of a network of reactions for the thermal atomic layer deposition of Rh on itself. The slab was cut from the crystal at rev-vdW-DF2's lattice (a = 3.811 Å), and is 8.4 Å thick, with its lowest 50% of atoms held. It has (111) terraces three atoms wide, between (100) steps. In rev-vdW-DF2's tests of this slab with Cl, CO and an adatom, a finer k-mesh than the energies' moved an energy of adsorption by up to 0.02 eV (1.3%), a wider cell (where the site was the same) by 0.006 eV (0.4%), and more held layers by 0.03 eV (1.7%), where the percentages are of those energies' mean size. The clean slab has no moment in rev-vdW-DF2, but r²SCAN+rVV10 has a magnetic state that is 2 meV an atom lower, which isn't used.", "method": "Plane-wave PAW DFT. rev-vdW-DF2 made the structures and vibrations, from starts that learned potentials proposed, and r²SCAN+rVV10, optB88-vdW and RPBE are single points on those structures. optB88-vdW is close kin to rev-vdW-DF2, so their agreement shows little, and RPBE has no dispersion, so it binds large fragments too weakly. A star marks what is adsorbed. Each fragment is alone in its cell on a clean face, where a film that grows is crowded and rough. Energies are electronic, with no zero-point energy unless they say so. The slab is Rh72, with its lowest 36 atoms held, in a cell of 1.07 nm² by 25 Å, with a dipole correction. Its k-mesh is 2×2 shifted for structures and 3×3 for energies, which are extrapolated from a Gaussian smearing of 0.2 eV. Each energy had a search for lower electronic states. rev-vdW-DF2's also tested for a magnet, and the other methods have spin only where it found one. Free molecules and solids were relaxed in rev-vdW-DF2 too, in cells and meshes of their own, and each method has one cutoff for them and the slab. Atoms count as bonded within 1.22 times the sum of their covalent radii plus 0.1 Å, and hollows of different stacking aren't told apart. Wavenumbers are with the slab held still, so by the reduced mass the stretch of a bond to one of its atoms is too low, by up to about half where that atom is much the lighter.", "search": "The learned potential PET-MAD relaxed 112 starts, which were made by docking it at random sites. It then tried 96 changes to the lowest. Another learned potential relaxed 144 more starts. DFT relaxed 5 of the proposed structures.", "known_errors": ["Against 9 binding energies of H, O and small molecules on Ru, Rh and Ir, derived from measurements, the mean absolute error was 0.33 eV (29% of the mean size) in rev-vdW-DF2, 0.49 (43%) in r²SCAN+rVV10, 0.33 (29%) in optB88-vdW and 0.29 (25%) in RPBE. In rev-vdW-DF2, all of them were too strong. RPBE's error is mostly that of NH₃ and two alkanes, which it binds too weakly or not at all. In rev-vdW-DF2, 7 differences between them of over 0.2 eV (0.61 on average) were 25% off, and 100% had the right sign. So rev-vdW-DF2 missed our pass mark (0.2 eV and 25%, with differences under 50% off and 85% right in sign). Trends between faces are barely tested. No measured case had a halogen, a precursor or a large ligand, or was on Mo or a compound.", "A random 75 early fragments were searched again, about three times as hard and from another seed. In rev-vdW-DF2 that found a state over 0.1 eV lower (3% of a mean formation energy) in 6 of them, by at most 0.8 eV. The larger ones among them had had about 50 to 65 starts on PET-MAD, where later ones have 112."], "first_starts_that_became_something_else_on_PET-MAD": {"CH2CHCHCHO* + H*": 19, "cyclo[CH(CHCH2)CH2O]*": 2, "CH2CHCHCO* + 2 H*": 2, "CH2CHCH2CHO*": 1}, "formation_energy_eV": {"reaction": "4 CH4(g) + H2O(g) → CH2CHCHCH2O* + 6 H2(g)", "rev-vdW-DF2": 2.77, "r²SCAN+rVV10": 2.98, "optB88-vdW": 2.71, "RPBE": 4.58, "range": "1.87 eV, 57% of their mean size (0.27 eV without RPBE)", "signs": "agree"}, "in_rev-vdW-DF2": {"bonded": "C to 1 Rh (×3); O to 2 Rh", "bonds_to_the_slab_Å": {"C1–Rh(s)": [2.11], "C4–Rh(s)": [2.39], "C6–Rh(s)": [2.13], "O11–Rh(s)": [2.06, 2.13]}, "own_bonds_Å": {"C1–C4": 1.43, "C4–C6": 1.44, "C6–C8": 1.51, "C8–O11": 1.45}, "bader_charge_e": -0.48, "bader_charges_e": {"C1": -0.11, "C4": -0.08, "C6": -0.09, "C8": 0.47, "O11": -0.91}, "work_function_eV": {"clean": 5.15, "with_it": 4.56}, "d_band_centre_of_the_bonded_atoms_when_clean_eV": -1.59, "largest_move_of_a_slab_atom_Å": 0.11, "wavenumbers_cm-1": "73 84 93 246 277 289 367 373 398 465 612 693 826 854 903 908 923 971 1031 1146 1169 1205 1265 1295 1400 1431 1447 2902 2965 2995 3000 3043 3079", "poses_and_their_eV_above_it_on_the_structures_mesh": [["C to 1 Rh (×3); O to 2 Rh", 0.0], ["C to 1 Rh (×3); O to 1 Rh", 0.06], ["C to 1 Rh (×3); O to 2 Rh", 0.08], ["C to 1 Rh (×3); O to 1 Rh", 0.09]], "structure_Å": "C1 0.00 0.00 1.96; H2 0.53 0.94 1.80; H3 -0.91 0.08 2.56; C4 0.77 -1.20 2.08; H5 0.32 -2.05 2.61; C6 2.17 -1.29 1.76; H7 2.67 -0.35 1.46; C8 3.03 -2.37 2.37; H9 4.10 -2.13 2.24; H10 2.83 -2.55 3.44; O11 2.68 -3.57 1.64; Rh(s) -0.46 -0.82 0.07; Rh(s) 1.68 -2.52 0.09; Rh(s) 3.77 -4.28 0.05"}, "run_times": ["a search for a fragment's poses with the learned potential PET-MAD (83 atoms): 816 s on 16 vCPUs (AMD EPYC).", "relaxations with a learned potential, and not DFT (83 atoms): 21 s on one shared H100.", "rev-vdW-DF2 relaxation of a slab, 6 runs (72 to 83 atoms): 34 to 862 s each on 16 vCPUs (AMD EPYC, Intel Xeon).", "rev-vdW-DF2 single point on a slab, with a search for lower electronic states, 4 runs (72 to 83 atoms): 25 to 845 s each on 16 vCPUs (AMD EPYC).", "r²SCAN+rVV10 single point on a slab, with a search for lower electronic states, 2 runs (72 to 83 atoms): 122 to 1,088 s each on 16 vCPUs (AMD EPYC, Intel Xeon).", "optB88-vdW single point on a slab, with a search for lower electronic states, 2 runs (72 to 83 atoms): 38 to 88 s each on 16 vCPUs (AMD EPYC).", "RPBE single point on a slab, with a search for lower electronic states, 2 runs (72 to 83 atoms): 29 to 108 s each on 16 vCPUs (AMD EPYC, Intel Xeon).", "rev-vdW-DF2 force constants of an adsorbate by finite differences in the DFT code, 2 runs (83 atoms): 1,103 to 1,541 s each on 16 vCPUs (Intel Xeon)."]}